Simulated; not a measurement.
{"series": "Core levels after adsorption of compounds of Ru on amorphous Si₃N₄ with 4.3 NH₂ and 4.3 NH per nm²", "what_changes": "the ligands", "about": "These values are gathered from the members' own records, and the series may have further members that aren't given here. A pair of members is compared in the methods that have both. The methods disagree on it if two put it in opposite orders, each by more than any stated margin, and it's otherwise too close to tell if one is within that margin. Signs are counted likewise. A percentage is null where the mean size is within the margin. Agreement between methods doesn't show that they're right.", "quantities": [{"quantity": "Ru 3d5/2 binding energy from the clean face's vacuum level, in eV", "methods_and_checks": ["Plane-wave PAW DFT in VASP 6.6.1, as the difference of total energies with and without a core hole, corrected on a surface for the hole's periodic images. Each functional takes the same structure, which r²SCAN+rVV10 in our DFT code relaxed, mostly from a learned potential's proposal. Each element's binding energies are tied to one measured line, so the functionals' agreement on their size shows little, and it's their changes between members that test them. The runs have a frozen core, and on our test molecules r²SCAN's 2p shifts of Al, Si, P and S were on average 6 to 7% larger than all-electron PySCF's, by up to 0.6 eV, and some metals' were off by as large a share or more. A small shift whose initial- and final-state parts nearly cancel can be off by a larger one. A member with unlike atoms of an element gives the sort that its note names. Unless the quantity names an element, that atom can be of another element from one member to the next, as the one that binds comes first. Outside metals each face has its own zero, its vacuum level, so a change of binding energy between faces includes that of their potentials, and spectra wouldn't show it as it stands. Members can differ in their site and coverage, and their own records have the known errors."], "members": [{"member": "RuO4", "note": "3d5/2 of Ru in RuO4, bonded to 4 O, and to N of the surface; its own record has a doubt; its sort is unchecked against measurements. Its energy was slow to settle, probably as electrons drifted into a level that the hole pulls down, so every functional's value may include some or all of that transfer. Its values, but for PBEsol's, are from a second start, which stops sooner, with less transfer of electrons, and where a transfer is real the first may be the better.", "r²SCAN": 288.09, "HSE06": 288.58, "PBEsol": 287.51}, {"member": "Ru(EtCp)2", "note": "3d5/2 of Ru in Ru(EtCp)2 (which has no bond to the surface), bonded to 10 C; its sort is unchecked against measurements", "r²SCAN": 284.61, "HSE06": 284.61, "PBEsol": 284.51}], "agreement": {"margin": 0.1, "all methods": {"on_each_member's_sign": {"agree": 2, "disagree": 0}, "on_each_pair's_order": {"agree": 1, "disagree": 0}}, "HSE06 against r²SCAN": {"on_each_member's_sign": {"agree": 2, "disagree": 0}, "on_each_pair's_order": {"agree": 1, "disagree": 0}, "mean_difference": 0.245, "mean_absolute_difference_as_percent_of_the_mean_size": 0.1, "mean_absolute_difference_in_changes_between_members_as_percent_of_their_mean_size": 14.1}, "PBEsol against r²SCAN": {"on_each_member's_sign": {"agree": 2, "disagree": 0}, "on_each_pair's_order": {"agree": 1, "disagree": 0}, "mean_difference": -0.34, "mean_absolute_difference_as_percent_of_the_mean_size": 0.1, "mean_absolute_difference_in_changes_between_members_as_percent_of_their_mean_size": 13.8}}}, {"quantity": "shift of the named atom's line from the free molecule's, in eV", "methods_and_checks": ["Plane-wave PAW DFT in VASP 6.6.1, as the difference of total energies with and without a core hole, corrected on a surface for the hole's periodic images. Each functional takes the same structure, which r²SCAN+rVV10 in our DFT code relaxed, mostly from a learned potential's proposal. Each element's binding energies are tied to one measured line, so the functionals' agreement on their size shows little, and it's their changes between members that test them. The runs have a frozen core, and on our test molecules r²SCAN's 2p shifts of Al, Si, P and S were on average 6 to 7% larger than all-electron PySCF's, by up to 0.6 eV, and some metals' were off by as large a share or more. A small shift whose initial- and final-state parts nearly cancel can be off by a larger one. A member with unlike atoms of an element gives the sort that its note names. Unless the quantity names an element, that atom can be of another element from one member to the next, as the one that binds comes first. Outside metals each face has its own zero, its vacuum level, so a change of binding energy between faces includes that of their potentials, and spectra wouldn't show it as it stands. Members can differ in their site and coverage, and their own records have the known errors."], "members": [{"member": "RuO4", "note": "3d5/2 of Ru in RuO4, bonded to 4 O, and to N of the surface; counted from free RuO4's Ru bonded to 4 O; its own record has a doubt; its sort is unchecked against measurements. Its energy was slow to settle, probably as electrons drifted into a level that the hole pulls down, so every functional's value may include some or all of that transfer. Its values, but for PBEsol's, are from a second start, which stops sooner, with less transfer of electrons, and where a transfer is real the first may be the better.", "r²SCAN": -7.56, "HSE06": -7.63, "PBEsol": -7.33}, {"member": "Ru(EtCp)2", "note": "3d5/2 of Ru in Ru(EtCp)2 (which has no bond to the surface), bonded to 10 C; counted from free Ru(EtCp)2's Ru bonded to 10 C; its sort is unchecked against measurements", "r²SCAN": -0.87, "HSE06": -0.87, "PBEsol": -0.91}], "agreement": {"margin": 0.1, "all methods": {"on_each_member's_sign": {"agree": 2, "disagree": 0}, "on_each_pair's_order": {"agree": 1, "disagree": 0}}, "HSE06 against r²SCAN": {"on_each_member's_sign": {"agree": 2, "disagree": 0}, "on_each_pair's_order": {"agree": 1, "disagree": 0}, "mean_difference": -0.035, "mean_absolute_difference_as_percent_of_the_mean_size": 0.8, "mean_absolute_difference_in_changes_between_members_as_percent_of_their_mean_size": 1.0}, "PBEsol against r²SCAN": {"on_each_member's_sign": {"agree": 2, "disagree": 0}, "on_each_pair's_order": {"agree": 1, "disagree": 0}, "mean_difference": 0.095, "mean_absolute_difference_as_percent_of_the_mean_size": 3.2, "mean_absolute_difference_in_changes_between_members_as_percent_of_their_mean_size": 4.0}}}]}